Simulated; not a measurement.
{"formula": "Ag2GeS3", "space_group": "Cmc2_1", "property": "a U for most anions' p and metals' d shells, and the gap", "method": {"name": "ACBN0, starting from the crystal as relaxed in r²SCAN", "program": "Octopus 16.4; Quantum ESPRESSO 7.5", "run_in": "PBEsol+U by ACBN0", "as_run": ["Octopus calculated a U, less its J, for each shell below, from its own orbitals and occupations by ACBN0, self-consistently in PBEsol, without spin or spin–orbit coupling and with no atom moved."], "by_quantity": ["band gap: PBEsol with ACBN0's U's"], "in_general": "ACBN0 gives most anions' p shells and most metals' filled or filling d shells a U, from their Hartree–Fock energy, self-consistently in PBEsol without spin–orbit coupling. Its orbitals aren't orthogonalised, which can change gaps by 1 eV. A magnet starts from its ground state's order, and its orbitals' states aren't searched. On 67 crystals, four magnetic, our tests missed measured gaps by 0.5 eV on average, and by up to 2.4. Octopus calculates the U's and the bands, and Quantum ESPRESSO checks the gap with the same U's. Our own scripts read the gaps from them."}, "notes": ["Octopus calculated a U, less its J, for each shell below, from its own orbitals and occupations by ACBN0, self-consistently in PBEsol, without spin or spin–orbit coupling and with no atom moved.", "The band edges were sought on the k-mesh, and at the ground state's own edges and nearest valleys."], "structure": {"cell": {"a": 11.814, "b": 7.04, "c": 6.451}, "sites": [["Ag", "8b", 0.1549, 0.1475, 0], ["Ge", "4a", 0, 0.3407, 0.4713], ["S", "4a", 0, 0.3592, 0.8348], ["S", "8b", 0.1565, 0.1956, 0.3889]], "relaxed_in": "r²SCAN", "starting_structure": "a calculated one from the Materials Project"}, "values": {"band_gap_by_ACBN0_in_eV": 1.23, "mean_U_of_the_most_electronegative_anion's_p_shell_by_ACBN0_in_eV": 2.1}, "notes_on_the_results": {"notes": ["Hubbard U: Ag 4d 7.40, Ge 3d 20.74, S1 3p 2.01 and S2 3p 2.08 eV. No other shell gets one. A state counts towards a U by its share on that shell, so the U is smaller, often by half, where the shell's band mixes with another.", "Band gap: those U's give 1.23 eV (Quantum ESPRESSO, which checks it, gives 1.24 eV). It is indirect, and the least direct one is 1.40 eV. In plain PBEsol, on the same structure, the gap is 0.48 eV."]}, "run_times": {"this_calculation": ["Octopus, PBEsol ACBN0 self-consistent DFT+U ground state with a second run without U (12 atoms, 16 k-points, 38×42×42 real-space grid): 37 min on 16 vCPUs (AMD EPYC)."]}}